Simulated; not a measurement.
{"formula": "Hf2MnAl3", "space_group": "P6_3/mmc", "property": "orbital make-up of the electronic states", "method": {"name": "r²SCAN, with Löwdin's projections of the states", "program": "our DFT code", "known_error": "In our tests on 61 crystals, our DFT code and VASP agreed within 0.05 eV on a centre and 1 point on a share nine times in ten, but another choice of orbitals often changes a share by 10 to 60% of itself, and typically moves a centre by 0.1 eV, or by 0.3 for an early metal's d and 0.7 for a metal's p."}, "notes": ["Our DFT code projects the states on free atoms' orbitals, made orthogonal by Löwdin's method, and our own script averages over energy, so counts and shares are approximate.", "A shell's centre is the mean energy of the middle 80% of its filled states, over all its element's atoms, and its marks are the means around their 10% and 90% points. Its count includes its share of the bonds, so a formally empty shell has one too.", "Energies are from the Fermi level, and states are counted down to −12 eV, or −17 for Hf 5d and Al 3p. A shell may have gaps between its marks, so its centre is a mean and needn't be a level. Weight in a distant band can pull a mark far out, and the centre too.", "Densities of states are of both spins, and are converged to about 5%, except beside narrow peaks and in dips. Those at the Fermi level are averaged over about 0.1 eV, so beside a steep edge they take in its tail.", "The rest of the states lies in shells that aren't named, such as most elements' outer s, or in no orbital, as between the atoms. Most metals' empty p shells aren't projected on, so their neighbours' counts and shares take in part of that weight.", "These states are calculated without spin–orbit coupling, which would split Hf 5d.", "The remaining notes are on the crystal's structure and ground state.", "r²SCAN can give a metal moments that are too large, or that the real one lacks, and can choose the wrong order."], "caution": "The crystal's structure or ground state is in some doubt; see the notes after the results.", "structure": {"cell": {"a": 5.259, "c": 8.486}, "sites": [["Hf", "4f", "1/3", "2/3", 0.0594], ["Mn", "2a", 0, 0, 0], ["Al", "6h", 0.8316, 0.6632, 0.25]], "relaxed_in": "r²SCAN", "starting_structure": "a calculated one from the Open Quantum Materials Database"}, "values": {"filled_shells": {"Hf 5d": {"electrons_per_atom": 3.1, "centre_eV": -1.78, "lower_mark_eV": -5.0, "upper_mark_eV": -0.3}, "Mn 3d": {"electrons_per_atom": 5.7, "centre_eV": -2.59, "lower_mark_eV": -3.9, "upper_mark_eV": -0.7}, "Al 3p": {"electrons_per_atom": 2.4, "centre_eV": -3.38, "lower_mark_eV": -7.2, "upper_mark_eV": -0.9}}, "states_at_the_fermi_level_per_eV_per_atom": 0.46, "mean_states_per_eV_per_atom_in_ranges_from_the_fermi_level": {"−1.5 to 0 eV": 0.72, "−0.3 to 0 eV": 0.65, "0 to 0.3 eV": 0.52, "0 to 1.5 eV": 0.56}, "shares_at_the_fermi_level_percent": {"Hf 5d": 59, "Mn 3d": 21, "Al 3p": 12, "the rest": 8}, "states_at_the_fermi_level_per_eV_per_atom_of_its_element": {"Hf 5d": 0.81, "Mn 3d": 0.58, "Al 3p": 0.11}}, "ground_state": {"method": "r²SCAN", "program": "our DFT code", "energy_above_hull_meV_per_atom": 0, "magnetic_order": "antiferromagnetic"}, "notes_on_the_results": {"notes": ["Within 1.5 eV of the Fermi level the density of states, per eV and atom and averaged over about 0.1 eV, is highest (0.88) at −0.35 eV. Within 1.5 eV of the Fermi level it is lowest (0.45) at +0.05 eV.", "The remaining notes are on the crystal's structure and ground state.", "A non-collinear magnetic order, of which none was calculated, is likely to be lower.", "In its magnetic order, a distortion shifts atoms by up to 0.02 Å, which is averaged out in the structure that is given."]}, "run_times": {"this_property": ["Our DFT code, r²SCAN single point with density of states (24 atoms, 140 k-points, 832-point k-mesh for the density of states, spin-polarised): 1.7 min on 16 vCPUs (AMD EPYC)."]}}